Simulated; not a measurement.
{"formula": "NiCu3", "space_group": "R-3m", "property": "magnetic ground state among collinear orders", "method": {"name": "r²SCAN", "program": "dft", "known_error": "On metals of V to Ni other than oxides and halides in our tests, it told rightly whether a magnet has a net moment or is an antiferromagnet in 82 of 96, made strong magnets' net moments 14% too large on average, and gave moments to 13 of 22 that have no magnetic order. Its competing phases and elements may have used one too. Put on one zero, their energies agreed within 0.13 meV per atom in nine of ten, but about one magnetic run in fifty ended in another state."}, "notes": ["The moments are spins alone, and a site's is that within a sphere whose radius is about 0.4 of its atom's shortest bond.", "Moments that are too large can reverse the polarisation's sign, as they do in iron.", "In our tests r²SCAN made most magnetic metals' net moments too large, a few by over half. A weak moment can be several times too large, and even a large one may not be real."], "caution": "Some of these results are doubtful; see the notes after them.", "structure": {"cell": {"a": 2.503, "c": 24.64}, "sites": [["Ni", "3a", 0, 0, 0], ["Cu", "3b", 0, 0, 0.5], ["Cu", "6c", 0, 0, 0.251]], "relaxed_in": "r²SCAN", "starting_structure": "a calculated one from the Alexandria database"}, "values": {"magnetic_order": "ferromagnetic", "kind_of_order_is_decided_in_this_method": false, "net_moment_μB_per_formula_unit": 0.36, "magnetisation_T": 0.094, "site_moments_μB": {"Ni": 0.42}, "spin_polarisation_at_fermi_level_percent": -20, "list_of_orders": [{"order": "parallel spins", "energy_meV_per_magnetic_atom": 0}, {"order": "spins opposed in all of the Ni–Ni pairs at 8.33 Å", "energy_meV_per_magnetic_atom": 1.4}, {"order": "no moments", "energy_meV_per_magnetic_atom": 7.2}]}, "ground_state": {"method": "r²SCAN", "program": "dft", "energy_above_hull_meV_per_atom": 16}, "notes_on_the_results": {"notes": ["By their coarse meshes of k-points, the list's energies can be several meV off.", "The polarisation is averaged over about 0.1 eV, and is negative since it favours the minority spin.", "The magnetic order is undecided, since the lowest states are too close to rank with confidence. One of them has opposed spins and no net moment, and the values are for another. DFT often gives a metal weak moments that the real one lacks, so this one's may not be real.", "This is the lowest state found from eight collinear starts. The list's distances and energies, per Ni, are from rougher runs with fewer k-points, on the structure relaxed from parallel spins. With the two compared states relaxed and with the full k-points, the best other state lies 0.8 meV per Ni higher."]}}